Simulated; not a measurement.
{"reaction": "GeCl3(NHiPr) → GeCl3 + NHiPr", "what": "Loss of NHiPr from trichloro(isopropylamino)germane as a radical, in the gas", "ligands": {"NHiPr": "isopropylamido"}, "about": "Each species is calculated as one uncharged molecule in vacuum, in its lowest form found, whatever its form in a real solid, liquid or vapour. Molecules are chosen to fill series, and some have never been made.", "series": ["Loss of NHiPr from MCl3(NHiPr) as a radical, in the gas", "Loss of X from GeCl3X as a radical, in the gas"], "method": {"program": "The DFT code, in Gaussian basis sets, with all electrons and scalar relativity (X2C).", "structures": "Shapes, conformers and spins were searched with the learned potential OrbMol-v2. The lowest few of each spin were then relaxed in PBE0-D3(BJ), which also gave the harmonic vibrations. That used x2c-TZVPPall on C and H, and the energies' basis on other atoms.", "energies": "Single points on those structures, each with a search for lower electronic states, in x2c-TZVPPall (quadruple zeta from K on) with added diffuse functions, and with no counterpoise correction. Open shells are unrestricted, and so is a singlet where that lowers it. Each species has the spin that is lowest in ωB97M-V, which is the main method. ωB97M(2) is a double hybrid.", "CCSD(T)": "On restricted Hartree–Fock orbitals, in x2c-TZVPPall, plus MP2's change on going to x2c-QZVPPall with added diffuse functions. Hf to Hg instead have cc-pwCVTZ-PP and cc-pwCVQZ-PP, with core potentials. The valence is correlated, with any shells just under it, and the rest is frozen. It isn't extrapolated to a complete basis.", "thermal_terms": "An ideal gas at 1 bar, of rigid rotors with PBE0-D3(BJ)'s unscaled harmonic vibrations. The entropy of modes under about 100 cm⁻¹ is damped by Grimme's formula. Only one conformer counts, so entropies and free energies of floppy molecules are rough. All the methods share these terms, and the spin–orbit shift.", "charges_and_bond_orders": "Intrinsic charges and spin populations come from the DFT code's own form of intrinsic atomic orbitals, and bond orders are Wiberg–Mayer indices in similar orbitals.", "spin_orbit_coupling": "Only degenerate radicals' first-order lowering is counted, from their PBE0 orbitals, or for a free atom from the DFT code's built-in PBE atom."}, "check_against_measurements": "This reaction counts as unchecked, as the check had too few cases like it. On 36 measured main-group bond enthalpies (nearly all to H, halogens or alkyls, and none of them to Ga or In), ωB97M-V is off by a mean of 10 kJ/mol (3.1%), and passes the marks that were set beforehand.", "check_of_the_search": "Of 139 random reactions that were searched again, with 2.5 times the effort and other random starts, 0 of 263 species and 2 of 32 saddles came out over 4 kJ/mol lower. The largest fall in a barrier was 41 kJ/mol (13%). The reaction enthalpies moved by a mean of 0.1 kJ/mol (0.04%). That leaves out 1 whose repeat hadn't ended.", "products_less_reactants": {"enthalpy_at_298_K_kJ_per_mol": {"ωB97M-V": 327.1, "PBE0-D3(BJ)": 315.1, "r²SCAN-D4": 299.9, "ωB97M(2)": 342.5, "CCSD(T)": 342.3}, "agreement": "The 5 values agree on its sign. They span 43 kJ/mol, or 13% of ωB97M-V's.", "its_parts_kJ_per_mol": {"ωB97M-V electronic energy": 339.8, "spin–orbit shift": 0.0, "PBE0-D3(BJ) zero-point energy": -14.1, "heating to 298 K": 1.3}, "PBE0-D3(BJ)_entropy_at_298_K_J_per_mol_K": 192, "ωB97M-V_Gibbs_energy_at_1_bar_kJ_per_mol": {"298 K": 270, "500 K": 229, "700 K": 188}, "D3(BJ)_dispersion's_part_of_PBE0's_value_kJ_per_mol": 15.5}, "the_broken_bond_in_PBE0-D3(BJ)": {"ligand": "NHiPr", "distances_Å": {"Ge–N": 1.787}, "bond_order": 0.93, "relaxed_force_constant_N_per_m": 363, "ligand's_intrinsic_charge_e": -0.23, "ligand's_Bader_charge_e": -0.43, "electronic_energy_to_part_the_unrelaxed_fragments_kJ_per_mol": 335, "their_relaxation_afterwards_kJ_per_mol": {"the rest": -2, "the ligand": -7}}, "ceilings_on_the_rate": {"method": "A rough ceiling, as no path was searched: the equilibrium constant, times the rate at which the two products would rejoin if every collision of hard spheres 5 Å across did so, and at most kT/h. A barrier to rejoining, a change of spin or the need to line up makes the real rate lower, perhaps by powers of ten. It's the forward rate alone, in the high-pressure limit, so a small molecule at a reactor's pressure can be far slower, and a surface far faster. The rates aren't checked against measurements, and an error of 10 kJ/mol changes one 8-fold at 300 °C. The methods share their entropies, whose error can be tenfold too, and isn't in the spread.", "200 °C": {"log10_of_the_rate_per_s": {"ωB97M-V": -16.1, "PBE0-D3(BJ)": -14.8, "r²SCAN-D4": -13.1, "ωB97M(2)": -17.8, "CCSD(T)": -17.8}, "spread_across_methods_in_powers_of_ten": 4.7, "in_ωB97M-V": {"set_by": "the products' parting", "ΔH_kJ_per_mol": 326, "log10_of_the_prefactor_of_exp(−ΔH/RT)_per_s": 19.8}}, "300 °C": {"log10_of_the_rate_per_s": {"ωB97M-V": -9.8, "PBE0-D3(BJ)": -8.7, "r²SCAN-D4": -7.3, "ωB97M(2)": -11.2, "CCSD(T)": -11.2}, "spread_across_methods_in_powers_of_ten": 3.9, "in_ωB97M-V": {"set_by": "the products' parting", "ΔH_kJ_per_mol": 325, "log10_of_the_prefactor_of_exp(−ΔH/RT)_per_s": 19.8}}, "400 °C": {"log10_of_the_rate_per_s": {"ωB97M-V": -5.3, "PBE0-D3(BJ)": -4.4, "r²SCAN-D4": -3.2, "ωB97M(2)": -6.5, "CCSD(T)": -6.5}, "spread_across_methods_in_powers_of_ten": 3.3, "in_ωB97M-V": {"set_by": "the products' parting", "ΔH_kJ_per_mol": 323, "log10_of_the_prefactor_of_exp(−ΔH/RT)_per_s": 19.7}}}, "species": [{"species": "GeCl3(NHiPr)", "name": "trichloro(isopropylamino)germane", "formula": "C3H8Cl3GeN", "spin": "singlet", "starts_relaxed": {"by the learned potential": 24, "by DFT, until clearly higher": 3}, "in_PBE0-D3(BJ)": {"bonds_to_the_centre": [{"ligand": "Cl", "count": 2, "distances_Å": {"Ge–Cl": 2.123}, "bond_order": 0.89, "relaxed_force_constant_N_per_m": 266, "ligand's_intrinsic_charge_e": -0.28}, {"ligand": "Cl", "count": 1, "distances_Å": {"Ge–Cl": 2.144}, "bond_order": 0.83, "relaxed_force_constant_N_per_m": 239, "ligand's_intrinsic_charge_e": -0.31}, {"ligand": "NHiPr", "count": 1, "distances_Å": {"Ge–N": 1.787}, "bond_order": 0.93, "relaxed_force_constant_N_per_m": 363, "ligand's_intrinsic_charge_e": -0.23}], "angles_degrees": {"Cl–Ge–Cl": [106, 107, 111], "Cl–Ge–N": [108, 109, 117]}, "centre's_charge_e": {"intrinsic": 1.12, "Bader": 2.04}, "dipole_moment_D": 2.91, "highest_filled_level_eV": -7.7, "orbital_gap_eV": 6.17, "zero_point_energy_kJ_per_mol": 302.4, "entropy_at_298_K_J_per_mol_K": 456, "strongest_harmonic_infrared_bands_[cm⁻¹,km/mol]": [[436, 48], [448, 86], [502, 74], [1150, 51], [1192, 55]], "atoms_Å": "Ge 0.000 0.000 0.000; Cl -1.006 1.405 -1.233; Cl 2.097 0.341 -0.026; Cl -0.283 -1.937 -0.873; C -0.873 -1.901 2.935; C -0.105 -0.598 2.779; C -0.139 0.228 4.054; N -0.596 0.220 1.670; H -0.828 -2.499 2.024; H -0.469 -2.495 3.756; H -1.925 -1.697 3.157; H 0.941 -0.830 2.554; H 0.260 -0.342 4.895; H -1.168 0.509 4.298; H 0.444 1.141 3.938; H -1.586 0.419 1.720"}}, {"species": "GeCl3", "name": "germanium trichloride", "formula": "Cl3Ge", "spin": "doublet", "⟨S²⟩_in_ωB97M-V": 0.754, "starts_relaxed": {"by the learned potential": 16, "by DFT, until clearly higher": 3}, "in_PBE0-D3(BJ)": {"bonds_to_the_centre": [{"ligand": "Cl", "count": 3, "distances_Å": {"Ge–Cl": 2.149}, "bond_order": 0.96, "relaxed_force_constant_N_per_m": 230, "ligand's_intrinsic_charge_e": -0.26}], "angles_degrees": {"Cl–Ge–Cl": [109]}, "centre's_charge_e": {"intrinsic": 0.78, "Bader": 1.49}, "centre's_intrinsic_spin_population": 0.59, "dipole_moment_D": 1.15, "highest_filled_level_eV": -7.64, "orbital_gap_eV": 2.95, "zero_point_energy_kJ_per_mol": 9.8, "entropy_at_298_K_J_per_mol_K": 336, "strongest_harmonic_infrared_bands_[cm⁻¹,km/mol]": [[128, 3], [162, 4], [379, 9], [418, 183]], "atoms_Å": "Ge 0.000 0.000 0.000; Cl 1.586 -1.138 -0.899; Cl 0.638 2.044 0.179; Cl -0.378 -0.783 1.965"}}, {"species": "NHiPr", "name": "isopropylaminyl radical", "formula": "C3H8N", "smiles": "CC(C)[NH]", "spin": "doublet", "⟨S²⟩_in_ωB97M-V": 0.754}], "run_times": ["search over shapes, conformers and spins, with the learned potential OrbMol-v2, 3 runs (4 to 16 atoms): 15 to 107 s each on 4 vCPUs (AMD EPYC).", "PBE0-D3(BJ) relaxations and vibrations, in the DFT code (16 atoms): 334 s on 8 vCPUs (AMD EPYC).", "single points in four functionals, with PBE0's charges and bond orders, in the DFT code (16 atoms): 165 s on 8 vCPUs (AMD EPYC).", "PBE0-D3(BJ) relaxations and vibrations, in the DFT code, 2 runs (4 to 12 atoms): 43 to 241 s each on 4 vCPUs (AMD EPYC).", "single points in four functionals, with PBE0's charges and bond orders, in the DFT code, 2 runs (4 to 12 atoms): 41 to 61 s each on 4 vCPUs (AMD EPYC).", "CCSD(T) in a triple-zeta basis, and MP2 in a quadruple-zeta one, in the DFT code (16 atoms): 446 s on 16 vCPUs (AMD EPYC).", "CCSD(T) in a triple-zeta basis, and MP2 in a quadruple-zeta one, in the DFT code, 2 runs (4 to 12 atoms): 48 to 126 s each on 8 vCPUs (AMD EPYC).", "PBE0-D3(BJ) single points of the two unrelaxed fragments, in the DFT code (4 atoms): 7 s on 4 vCPUs (AMD EPYC)."]}